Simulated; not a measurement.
{"formula": "C7H4BrF2NO", "space_group": "P2_12_12_1", "property": "electric field gradients and quadrupole couplings", "method": {"name": "r²SCAN+rVV10", "program": "dft", "known_error": "In our tests on 74 crystals, 83 quadrupole couplings of various elements lay typically 10% from the measured ones, and within 25% four times in five, though small ones can be far off."}, "notes": ["The gradients are for atoms at rest. Vzz is the tensor's principal value of largest size. A coupling is the size of eQVzz/h, for the isotope's tabulated quadrupole moment Q (Stone, IAEA, INDC(NDS)-0833, 2021). A site's number counts its element's sites in the structure's order.", "Our tests had no ²H, and no ¹⁴N in a molecule. Where water or a CH₃, NH₃ or NH₄ group turns, a measured coupling is an average, and can be far smaller.", "The remaining notes are on the crystal's structure and ground state.", "In a crystal of molecules, the gap in r²SCAN+rVV10 was typically 35 to 45% narrower than by G₀W₀ in our tests."], "caution": "Some of these results are doubtful; see the notes after them.", "values": {"sites": {"C1": {"Vzz_1e21_V_per_m2": -3.14, "asymmetry": 0.59}, "C2": {"Vzz_1e21_V_per_m2": -3.91, "asymmetry": 0.94}, "C3": {"Vzz_1e21_V_per_m2": 1.5, "asymmetry": 0.32}, "C4": {"Vzz_1e21_V_per_m2": -3.99, "asymmetry": 0.93}, "C5": {"Vzz_1e21_V_per_m2": 3.9, "asymmetry": 0.66}, "C6": {"Vzz_1e21_V_per_m2": 1.65, "asymmetry": 0.36}, "C7": {"Vzz_1e21_V_per_m2": -1.64, "asymmetry": 0.97}, "H1": {"Vzz_1e21_V_per_m2": 2.86, "asymmetry": 0.22, "isotope": "2H", "quadrupole_coupling_size_MHz": 0.198, "highest_NQR_line_MHz": 0.159}, "H2": {"Vzz_1e21_V_per_m2": 2.92, "asymmetry": 0.09, "isotope": "2H", "quadrupole_coupling_size_MHz": 0.202, "highest_NQR_line_MHz": 0.156}, "H3": {"Vzz_1e21_V_per_m2": 2.89, "asymmetry": 0.08, "isotope": "2H", "quadrupole_coupling_size_MHz": 0.2, "highest_NQR_line_MHz": 0.154}, "H4": {"Vzz_1e21_V_per_m2": 2.47, "asymmetry": 0.07, "isotope": "2H", "quadrupole_coupling_size_MHz": 0.171, "highest_NQR_line_MHz": 0.131}, "O": {"Vzz_1e21_V_per_m2": -14.1, "asymmetry": 0.29, "isotope": "17O", "quadrupole_coupling_size_MHz": 8.74, "highest_NQR_line_MHz": 2.58}, "N": {"Vzz_1e21_V_per_m2": -7.24, "asymmetry": 0.56, "isotope": "14N", "quadrupole_coupling_size_MHz": 3.58, "highest_NQR_line_MHz": 3.18}, "Br": {"Vzz_1e21_V_per_m2": 76.6, "asymmetry": 0.11, "Vzz_axis": "towards a neighbouring C", "isotope": "79Br", "quadrupole_coupling_size_MHz": 571, "highest_NQR_line_MHz": 286}, "F1": {"Vzz_1e21_V_per_m2": 27.8, "asymmetry": 0.17}, "F2": {"Vzz_1e21_V_per_m2": 28.0, "asymmetry": 0.2}}}, "structure": {"cell": {"a": 4.48, "b": 11.005, "c": 14.757}, "sites": [["C", "4a", 0.0367, 0.0902, 0.0704], ["C", "4a", 0.0335, 0.2411, 0.1852], ["C", "4a", 0.0776, 0.6986, 0.3964], ["C", "4a", 0.1416, 0.9278, 0.6967], ["C", "4a", 0.1962, 0.2466, 0.3903], ["C", "4a", 0.2565, 0.0254, 0.1157], ["C", "4a", 0.251, 0.1796, 0.2347], ["H", "4a", 0.0911, 0.2797, 0.6718], ["H", "4a", 0.1574, 0.0595, 0.5901], ["H", "4a", 0.2465, 0.7502, 0.4319], ["H", "4a", 0.1713, 0.7269, 0.9498], ["O", "4a", 0.0773, 0.7394, 0.1062], ["N", "4a", 0.1349, 0.7778, 0.8171], ["Br", "4a", 0.1086, 0.5279, 0.5407], ["F", "4a", 0.0729, 0.4873, 0.7582], ["F", "4a", 0.0689, 0.8469, 0.2827]], "relaxed_in": "r²SCAN+rVV10", "starting_structure": "a measured one from the Crystallography Open Database"}, "ground_state": {"method": "r²SCAN+rVV10", "program": "dft", "energy_above_hull_meV_per_atom": 292, "magnetic_order": "none"}, "notes_on_the_results": {"notes": ["Among the atoms of Br, Vzz lies along 4 different directions.", "By Löwdin's projections, Br's p orbital along the axis of Vzz holds 1.18 electrons, and the two across it 1.94 each on average. These counts move charge from anions to cations, so they compare only between sites with like neighbours, and to about 0.03 electron. In our tests such counts followed large changes of a gradient, but not always those of about 10%.", "Where the asymmetry is near 1, Vzz's sign and axis say little.", "The remaining notes are on the crystal's structure and ground state.", "Its volume ends 8% smaller than in the measured structure from which it began. The calculation leaves out thermal and zero-point expansion."]}, "run_times": {"this_property": ["r²SCAN+rVV10 single point with electric field gradients (64 atoms, 60 k-points): 40 s on 16 vCPUs (Intel Xeon).", "r²SCAN+rVV10 single point (64 atoms, 60 k-points): 86 s on 16 vCPUs (Intel Xeon).", "Together these used 34 vCPU-minutes."]}}